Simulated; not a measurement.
{"formula": "CoPSe", "space_group": "Pbca", "property": "refractive index and optical absorption", "method": {"name": "r²SCAN by independent particles, moved to HSE06's gap, without excitons, local fields, phonons or spin–orbit coupling", "program": "dft", "known_error": "In our tests on 54 crystals with direct gaps over 1.2 eV, it missed the refractive index measured below the gap by 3% on average, while Abbe numbers were about a quarter too high, and absorption near the edge was often only half the measured."}, "notes": ["The onsets share the error of HSE06's gap. In our tests on eight compounds of Cr, Fe, Co or Ni without moments, HSE06's gap was always wider than the measured one, by 0.5 to 2.3 eV, about as much as it lay above plain r²SCAN's.", "Coordinates of k are in the reciprocal axes of the conventional cell."], "caution": "Some of these results are doubtful; see the notes after them.", "values": {"refractive_index_at_long_wavelengths": 3.98, "electronic_permittivity": 15.8, "refractive_index_at_589_nm": 5.28, "refractive_index_at_589_nm_by_polarisation": {"along a": 5.28, "along b": 5.3, "along c": 5.26}, "birefringence_at_long_wavelengths": 0.03, "birefringence_at_589_nm": 0.037, "abbe_number": null, "onset_of_direct_absorption_at_1_per_μm_eV": 1.91, "onset_above_band_gap_eV": 0.44, "onset_of_direct_absorption_at_10_per_μm_eV": 2.17, "direct_absorption_at_589_nm_per_μm": 5.3, "efficiency_of_an_ideal_solar_cell_0.5_μm_thick_by_direct_absorption_percent": 19.0}, "structure": {"cell": {"a": 5.577, "b": 5.659, "c": 11.191}, "sites": [["Co", "8c", 0.0135, 0.1787, 0.1198], ["P", "8c", 0.1264, 0.6807, 0.5648], ["Se", "8c", 0.1184, 0.0703, 0.3237]], "relaxed_in": "r²SCAN", "starting_structure": "a calculated one from the Materials Project"}, "ground_state": {"method": "r²SCAN", "program": "dft", "energy_above_hull_meV_per_atom": 0, "magnetic_order": "none"}, "notes_on_the_results": {"notes": ["Every transition is moved up by 0.67 eV, which makes the least direct gap 1.79 eV, as in HSE06. The band gap in HSE06 is 1.47 eV, and without phonons nothing is absorbed between the two.", "The transition across r²SCAN's least direct gap, at a point near k = (0.01, 0.32, 0.12), is weak: its Kane energy 2|p|²/m is 0.17 eV, as a mean over polarisations (0.00 along a, 0.01 along b and 0.49 along c). The first transition at that point whose mean Kane energy is 1 eV or more lies 1.15 eV higher.", "Some polarisation reaches 1 per μm at 1.79 eV, and at 2.00 eV all of them do, a spread of 0.21 eV. By axis, it is first reached at 2.00 eV along a, 1.93 eV along b and 1.79 eV along c.", "Up to 9 eV, the mean ε₂, smoothed, has a peak of 24 at 3.4 eV.", "Light of 589 nm lies above the direct gap, so the index there is the real part of a complex one, which we haven't tested and which can change fast with the wavelength. The mean index rises by 0.3812 from 656 to 486 nm, for an Abbe number of 11.3, which doesn't count, since the crystal absorbs at or near those wavelengths.", "Sunlight (AM1.5G) offers 30.2 mA/cm² above the band gap of 1.47 eV, of which a film 500 nm thick on a mirror, with no reflection at its front, absorbs 17.8 by direct transitions. With only the radiative loss of a perfect absorber with that gap, a film's efficiency would be 19.0%. With so indirect a gap a real film also absorbs with a phonon's help, as silicon does, and could be far more efficient.", "If this gap lies between the filled and the empty d levels of Co, HSE06 may overstate it, since in pyrite it sets such levels over 1 eV farther apart than GW does (Zhang and Jiang, 2021, Front. Chem. 9, 747972). The onsets would then be too high, and the index too low.", "The remaining notes are on the crystal's structure and ground state.", "At its size, the gap in r²SCAN is typically 20 to 40% too narrow, by our tests, and can be under half the real one."]}, "run_times": {"this_property": ["HSE06 single point with band energies (24 atoms, 75 k-points, bands at 12 k-points): 72 s on 32 vCPUs (AMD EPYC).", "r²SCAN single point with independent-particle optics, 2 runs (24 atoms, 100 k-points): 43 s (1 k-point for the optics, 72 empty bands) and 15 min (115 empty bands) on 4 vCPUs (AMD EPYC).", "Together these used 1.7 vCPU-hours."]}}